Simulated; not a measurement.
{"formula": "Rb2Cu2ThTe4", "space_group": "C2/m", "property": "electric field gradients and quadrupole couplings", "method": {"name": "r²SCAN+rVV10", "program": "dft", "known_error": "In our tests on 74 crystals, 83 quadrupole couplings of various elements lay typically 10% from the measured ones, and within 25% four times in five, though small ones can be far off."}, "notes": ["The gradients are for atoms at rest. Vzz is the tensor's principal value of largest size. A coupling is the size of eQVzz/h, for the isotope's tabulated quadrupole moment Q (Stone, IAEA, INDC(NDS)-0833, 2021). A site's number counts its element's sites in the structure's order.", "Spin–orbit coupling is left out, which can move the gradients at and beside Th and Te. In our tests it moved some heavy elements' by next to nothing, and Bi's in Bi₂Se₃ by over half.", "We haven't compared a gradient at Th with measurement, so the known error doesn't cover it.", "The remaining notes are on the crystal's structure and ground state.", "r²SCAN+rVV10 puts Cu's and Ag's filled d levels too high, so such a compound's gap is typically 0.6 to 1.1 eV too narrow, and can close."], "caution": "Some of these results are doubtful; see the notes after them.", "values": {"sites": {"Rb": {"Vzz_1e21_V_per_m2": -2.08, "asymmetry": 0.03, "isotope": "87Rb", "quadrupole_coupling_size_MHz": 6.72, "highest_NQR_line_MHz": 3.36}, "Cu": {"Vzz_1e21_V_per_m2": 1.65, "asymmetry": 0.6, "Vzz_axis": "at 37° to its shortest bond (to Te)", "isotope": "63Cu", "quadrupole_coupling_size_MHz": 8.76, "highest_NQR_line_MHz": 4.63}, "Th": {"Vzz_1e21_V_per_m2": -6.38, "asymmetry": 0.91, "isotope": "229Th", "quadrupole_coupling_size_MHz": 480, "highest_NQR_line_MHz": 129}, "Te1": {"Vzz_1e21_V_per_m2": -13.3, "asymmetry": 0.17}, "Te2": {"Vzz_1e21_V_per_m2": 12.7, "asymmetry": 0.13}}}, "structure": {"cell": {"a": 16.077, "b": 4.415, "c": 8.565, "beta": 109.03}, "sites": [["Rb", "4i", 0.1383, 0, 0.5613], ["Cu", "4i", 0.3244, 0, 0.0113], ["Th", "2a", 0, 0, 0], ["Te", "4i", 0.2029, 0, 0.1708], ["Te", "4i", 0.4788, 0, 0.2436]], "relaxed_in": "r²SCAN+rVV10", "starting_structure": "a calculated one from the Alexandria database"}, "ground_state": {"method": "r²SCAN+rVV10", "program": "dft", "energy_above_hull_meV_per_atom": 2, "magnetic_order": "none"}, "notes_on_the_results": {"notes": ["By Löwdin's projections, Cu's d orbitals hold 9.84 electrons, and dxy + dx²−y² − (dxz + dyz)/2 − dz² is +0.02, with z along the axis of Vzz. These counts move charge from anions to cations, so they compare only between sites with like neighbours, and to about 0.03 electron. A positive imbalance makes Vzz more positive, but uneven p orbitals, which aren't counted, often outweigh it.", "Where the asymmetry is near 1, Vzz's sign and axis say little."]}, "run_times": {"this_property": ["r²SCAN+rVV10 single point with electric field gradients (9 atoms, 144 k-points): 50 s on 4 vCPUs (Intel Xeon).", "r²SCAN+rVV10 single point (9 atoms, 144 k-points): 54 s on 4 vCPUs (Intel Xeon).", "Together these used 6.9 vCPU-minutes."]}}